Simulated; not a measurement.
{"formula": "Ba5Cr5O14", "space_group": "C2/m", "property": "band gap", "method": {"name": "HSE06, without phonons or spin–orbit coupling", "program": "dft", "known_error": "In our tests on 44 magnetic insulators of 3d metals, HSE06 missed the measured gap, mostly an edge of absorption, by 0.7 eV on average, and was usually too wide."}, "notes": ["The least direct gap is taken within one spin.", "HSE06's band edges were sought on its k-mesh, at points where the ground state's bands lie at or near their edges, and where its own levels pointed to a narrower gap. So a place that symmetry doesn't fix is usually taken from those bands, and is only rough.", "HSE06 can hold up moments and open a false gap in a compound that is really a metal, as many with one d electron or a mixed valence are.", "Coordinates of k are in the reciprocal axes of the conventional cell.", "The remaining notes are on the crystal's structure and ground state.", "r²SCAN+U can choose the wrong magnetic order, or give one to a crystal that really has none.", "With a U, an order of the d orbitals can distort a crystal far more than it really does."], "structure": {"cell": {"a": 9.958, "b": 5.726, "c": 11.945, "beta": 90.3}, "sites": [["Ba", "2a", 0, 0, 0], ["Ba", "4i", 0.332, 0, 0.5781], ["Ba", "4i", 0.3346, 0, 0.2304], ["Cr", "2c", 0, 0, 0.5], ["Cr", "4i", 0.0038, 0, 0.2899], ["Cr", "4i", 0.332, 0, 0.8665], ["O", "4i", 0.1529, 0, 0.3972], ["O", "4i", 0.1658, 0, 0.8064], ["O", "4i", 0.3324, 0, 0.008], ["O", "8j", 0.0723, 0.2241, 0.6004], ["O", "8j", 0.0842, 0.2498, 0.1918]], "relaxed_in": "r²SCAN+U (U = 1 eV on Cr)", "starting_structure": "a calculated one from the Materials Project"}, "values": {"band_gap_eV": 1.86, "gap_type": "indirect", "valence_top_at": "near k = (1, 0.28, −0.5)", "conduction_bottom_at": "zone-boundary point k = (1, 0, 0)", "least_direct_gap_eV": 1.89, "least_direct_gap_at": "zone-boundary point k = (1, 0, 0)", "sizes_of_the_largest_moments_within_atomic_spheres_μB": {"Cr": 2.38}}, "measured": ["Measured on Ba5Cr5O14 (5-layer polytype, P-3m1): ordered moment 0.9 μB (for Cr, 5 K, neutron powder diffraction)."], "ground_state": {"method": "r²SCAN+U", "program": "dft", "energy_above_hull_meV_per_atom": 0, "band_gap_eV": 0.21, "magnetic_order": "ferrimagnetic"}, "notes_on_the_results": {"notes": ["Both edges belong to the spin of the positive moments.", "The remaining notes are on the crystal's structure and ground state.", "The crystal's structure is within 0.1 Å of space group P-3m1.", "The crystal's relaxation began in space group P-3m1 with 24 atoms in the primitive cell, and didn't keep that symmetry."]}, "run_times": {"this_property": ["HSE06 single point with band energies, 2 runs (24 atoms, 30 k-points, spin-polarised): 1.7 min (bands at 2 k-points) and 1.9 min (bands at 5 k-points) on 16 vCPUs (AMD EPYC)."]}}